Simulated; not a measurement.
{"formula": "Mn3N2", "space_group": "I4/mmm", "property": "dilute substitutional solute", "of": {"solute": "O", "on_the_site_of": "N"}, "method": {"name": "r²SCAN supercell, relaxed in a fixed cell and corrected for its strain", "program": "dft", "known_error": "In pure non-magnetic metals, plain r²SCAN missed 22 measured heats of solution by 0.13 eV on average and up to 0.5, 32 changes of volume by 0.6 Å³ and up to 3.8, with transition metals' the worst, and 18 bindings with a vacancy by 0.07 eV and up to 0.2, and all three heats at saturation were 0.3 to 0.7 eV too high; no compound was checked; no magnet was checked in this functional."}, "notes": ["One atom of O took the place of one of N in an antiferromagnetic supercell of 100 atoms that repeats every 9.4 Å, and the atoms were relaxed in the fixed cell.", "The remaining notes are on the crystal's structure and ground state.", "r²SCAN can give a metal moments that are too large, or that the real one lacks, and can choose the wrong order.", "r²SCAN's large moments on Mn made several metals' volumes over 5% too large in our tests."], "values": {"replaces": "N", "heat_of_solution_from_its_element_eV": -3.35, "chemical_potential_of_the_replaced_atom_for_that_heat_from_its_element_eV": -1.41, "heat_of_solution_at_saturation_eV": 0.42, "change_of_volume_Å3_per_solute_atom": 2.0}, "structure": {"cell": {"a": 2.962, "c": 12.055}, "sites": [["Mn", "2a", 0, 0, 0], ["Mn", "4e", 0, 0, 0.3335], ["N", "4e", 0, 0, 0.1603]], "relaxed_in": "r²SCAN", "starting_structure": "a calculated one from the Materials Project"}, "ground_state": {"method": "r²SCAN", "program": "dft", "energy_above_hull_meV_per_atom": 0, "magnetic_order": "antiferromagnetic"}, "notes_on_the_results": {"notes": ["Its heat of solution on N is −3.35 eV, counted from O₂ molecules, so dissolving it gives off heat. That is for the growth of the host that favours the solute most, with a chemical potential, counted from the element at 0 K, of −1.41 eV for N, in equilibrium with solid Mn₄N from the Materials Project. At saturation the heat on N is 0.42 eV, with chemical potentials, counted from the elements at 0 K, of −3.77 eV for O and −1.41 eV for N, in equilibrium with solid Mn₄N from the Materials Project and solid MnO from the Materials Project. The higher the heat at saturation, the less dissolves there. The other elements' sites weren't calculated, and may be cheaper.", "Relaxing moves the nearest atoms: 6 Mn by 0.01 to 0.15 Å outwards. The O stays on the site, and as nearest neighbours has 6 Mn at 1.95 to 2.24 Å. By the cell's stress and the host's bulk modulus, each atom of O would swell the crystal by 2.0 Å³, or 19% of a mean atom's volume. The O itself has next to no moment. The cell has a net moment of 0.37 μB.", "No site between the atoms was calculated. The cell was relaxed again after the O had been pushed 0.3 Å off its place, so that no symmetry could hold it. That gained no more than 0.02 eV. A lower form may still have been missed. Zero-point motion and the entropy of vibrations are left out."]}, "run_times": {"this_property": ["Choice of a supercell: 2 s on 16 vCPUs (AMD EPYC).", "r²SCAN single point (10 atoms, 1,440 k-points, spin-polarised): 95 s on 16 vCPUs (AMD EPYC).", "r²SCAN single point, 2 runs (10 atoms, 1,440 k-points, spin-polarised): 5 s each on one H100 GPU.", "r²SCAN single point (100 atoms, 144 k-points, spin-polarised): 13 min on 32 vCPUs (Intel Xeon).", "r²SCAN relaxation in a fixed cell (100 atoms, 18 k-points, spin-polarised, 5 steps): 9 s on one H100 GPU.", "r²SCAN relaxation in a fixed cell, 2 runs (100 atoms, 18 k-points, spin-polarised): 3.7 min (4 steps) and 4.4 min (6 steps) on 16 vCPUs (AMD EPYC).", "Together these used 9.8 vCPU-hours and 19 s of an H100.", "Its runs, timed or not, include those on the perfect crystal, but not any shared ones behind its elements' energies and its competing phases."]}}